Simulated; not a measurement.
{"formula": "Zn3MoN4", "space_group": "Pmn2_1", "property": "second-order optical susceptibility", "method": {"name": "r²SCAN perturbation theory to third order, for the electrons at low frequency with the ions held", "program": "The DFT code, with our own scripts for the figures over directions", "known_error": "In our tests on 17 crystals with gaps over 1.5 eV in r²SCAN, a main entry was typically 15% from the one measured with infrared light and at worst 3 times it, in NaNO₂, and small entries were far rougher."}, "notes": ["The response has local fields but no excitons, and keeps r²SCAN's own gap, which is about 2.5 eV on its k-mesh, though a mesh can miss the band edges.", "d is half of χ⁽²⁾, in Voigt's notation with x, y and z along a, b and c. Symmetry, and Kleinman's at low frequency, gives the entries that aren't listed, and all change sign in the inverted crystal.", "A powder's d is Kurtz and Perry's root mean square over orientations, which ignores phase matching. The largest d is a size, without its sign.", "The remaining notes are on the crystal's structure and ground state.", "The gap in r²SCAN is typically 20 to 30% too narrow, by our tests."], "structure": {"cell": {"a": 6.499, "b": 5.623, "c": 5.296}, "sites": [["Zn", "2a", 0, 0.1669, 0], ["Zn", "4b", 0.2486, 0.3323, 0.4989], ["Mo", "2a", 0, 0.8299, 0.5], ["N", "2a", 0, 0.1429, 0.6162], ["N", "2a", 0, 0.8289, 0.1504], ["N", "4b", 0.2368, 0.6735, 0.6157]], "relaxed_in": "r²SCAN", "starting_structure": "a calculated one from the Materials Project"}, "values": {"powder_d_pm_per_V": 16.7, "largest_d_with_pump_and_harmonic_polarised_alike_pm_per_V": 25.4, "light_polarised_for_that_d": "along c", "d_pm_per_V": {"d33": -25.4, "d31": 16.9, "d32": 16.4}, "refractive_indices_for_light_polarised": {"along a": 2.646, "along b": 2.603, "along c": 2.714}, "miller_ratio_pm_per_V": 0.075}, "ground_state": {"method": "r²SCAN", "program": "dft", "energy_above_hull_meV_per_atom": 0, "magnetic_order": "none"}, "notes_on_the_results": {"notes": ["Miller's ratio is the powder's d over the cube of the mean linear susceptibility. The run bounds its own numerical error at 0.94 pm/V in an entry of d."]}, "run_times": {"this_property": ["r²SCAN DFPT Raman tensors and χ⁽²⁾ with their ground state (16 atoms, 80 k-points, 6×6×6 k-mesh for the field's response in a reduced basis): 16 min on 16 vCPUs (Intel Xeon)."]}}